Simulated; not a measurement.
{"formula": "Al2CS", "space_group": "P-4m2", "property": "Seebeck coefficient against doping and temperature", "of": {"carriers": "electrons"}, "method": {"name": "Boltzmann equation at a constant relaxation time, on r²SCAN's bands with spin–orbit coupling", "program": "The DFT code and BoltzTraP2 26.3.1", "known_error": "In our tests on 18 doped crystals with gaps under 1 eV in r²SCAN, it missed 76 measured coefficients by 24 μV/K in the median, and nine in ten by under 100."}, "notes": ["BoltzTraP2 interpolated the bands from 272 k-points that symmetry leaves distinct, and misses further points near the edges by about 1 meV.", "Each mass is that of one parabolic band with as many electrons and the same conductivity or Seebeck coefficient. Those are of the electrons alone, and count the undoped crystal's own among them.", "The values without an axis are for grains of all orientations side by side.", "While one sign of carrier conducts, the coefficient depends on how the relaxation time changes with energy, and not on its length. The second set of values has scattering in proportion to the density of states, which in doped crystals missed measurements by more, nearly always falling short, and sometimes had the wrong sign.", "The highest power factor is sought among the dopings of 10¹⁷ to 10²¹ per cm³ that give the coefficient the carriers' own sign, and leave the Fermi level within 0.5 eV of the gap.", "Doping only moves the Fermi level in the static crystal's bands, which is crude at 10²¹ per cm³. Phonon drag and polarons are left out, and whether the crystal can be so doped or so heated isn't calculated."], "caution": "Some of these results are doubtful; see the notes after them.", "values": {"net_doping_per_cm3": [1e+18, 1e+19, 1e+20, 1e+21], "seebeck_coefficient_microvolt_per_K": {"300 K": [-329, -148, -40, null], "600 K": [-419, -227, -78, null], "900 K": [-419, -278, -111, null]}, "seebeck_coefficient_with_scattering_by_density_of_states_microvolt_per_K": {"300 K": [-281, -110, -23, null], "600 K": [-370, -182, -47, null], "900 K": [-409, -229, -72, null]}, "seebeck_coefficient_by_axis_microvolt_per_K": {"a": {"300 K": [-329, -148, -40, null], "600 K": [-419, -228, -78, null], "900 K": [-421, -278, -112, null]}, "c": {"300 K": [-329, -148, -40, null], "600 K": [-419, -227, -78, null], "900 K": [-414, -277, -111, null]}}, "conductivity_over_relaxation_time_1e18_per_ohm_m_s": {"300 K": [0.1, 0.98, 9.0, null], "600 K": [0.096, 0.95, 8.9, null], "900 K": [0.11, 0.93, 8.7, null]}, "conductivity_over_relaxation_time_by_axis_1e18_per_ohm_m_s": {"a": {"300 K": [0.1, 0.99, 9.1, null], "600 K": [0.097, 0.96, 9.0, null], "900 K": [0.11, 0.94, 8.8, null]}, "c": {"300 K": [0.098, 0.97, 8.8, null], "600 K": [0.095, 0.94, 8.7, null], "900 K": [0.11, 0.91, 8.5, null]}}, "undoped_seebeck_coefficient_microvolt_per_K": {"600 K": -358, "900 K": -234}, "undoped_seebeck_coefficient_with_scattering_by_density_of_states_microvolt_per_K": {"600 K": -678, "900 K": -478}, "undoped_seebeck_coefficient_by_axis_microvolt_per_K": {"a": {"600 K": -412, "900 K": -246}, "c": {"600 K": -259, "900 K": -209}}, "undoped_conductivity_over_relaxation_time_1e18_per_ohm_m_s": {"600 K": 0.0015, "900 K": 0.045}, "undoped_conductivity_over_relaxation_time_by_axis_1e18_per_ohm_m_s": {"a": {"600 K": 0.0014, "900 K": 0.045}, "c": {"600 K": 0.0016, "900 K": 0.046}}, "undoped_carriers_of_each_sign_per_cm3": {"600 K": 1.2e+16, "900 K": 3.7e+17}, "fermi_level_above_the_conduction_band_bottom_eV": {"300 K": [-0.03, 0.05, 0.26, null], "600 K": [-0.12, 0.01, 0.26, null], "900 K": [-0.22, -0.04, 0.24, null]}, "conductivity_mass_in_electron_masses": {"300 K": [0.28, 0.29, 0.31, null], "600 K": [0.29, 0.3, 0.32, null], "900 K": [0.3, 0.3, 0.32, null]}, "seebeck_mass_in_electron_masses": {"300 K": [0.28, 0.28, 0.29, null], "600 K": [0.28, 0.28, 0.29, null], "900 K": [0.28, 0.29, 0.29, null]}, "highest_power_factor_over_relaxation_time_1e10_W_per_m_K2_s": {"300 K": 2.2, "600 K": 6.0, "900 K": 11}, "doping_at_that_power_factor_per_cm3": {"300 K": 1e+19, "600 K": 4e+19, "900 K": 7e+19}, "seebeck_coefficient_at_that_power_factor_microvolt_per_K": {"300 K": -130, "600 K": -133, "900 K": -132}, "gap_of_these_bands_eV": 0.8}, "structure": {"cell": {"a": 3.443, "c": 5.131}, "sites": [["Al", "2g", 0, 0.5, 0.1885], ["C", "1a", 0, 0, 0], ["S", "1c", 0.5, 0.5, 0.5]], "relaxed_in": "r²SCAN", "starting_structure": "a calculated one from the Open Quantum Materials Database"}, "ground_state": {"method": "r²SCAN", "program": "dft", "energy_above_hull_meV_per_atom": 48, "magnetic_order": "none"}, "notes_on_the_results": {"notes": ["The undoped crystal's own electrons and holes change the coefficient by 10 μV/K or more up to 10¹⁸ per cm³ at 900 K, and the second set's often at heavier doping and lower temperature too. Those values hang on the gap, and on giving electrons and holes the same relaxation time. r²SCAN usually makes a gap too narrow. HSE06 gives these bands a gap of 1.18 eV.", "The bands have a gap of 0.80 eV, against a gap of 0.80 eV without spin–orbit coupling.", "Within 0.3 eV of their bottom, the conduction bands have minima at M (one valley). Valleys with a barrier of under 15 meV between them count as one.", "The undoped values hang on the gap, and the coefficient above all on the assumption that electrons and holes have the same relaxation time. At 600 K they hold only for a perfect crystal, since a real one's defects can outnumber so few carriers. At 300 K the gap is too wide for the sums to give them.", "A null Seebeck coefficient at one doping is where the Fermi level would lie over 0.5 eV beyond the gap, which wasn't calculated.", "The remaining notes are on the crystal's structure and ground state.", "The crystal lies 48 meV per atom above another structure of this formula, one from OQMD in space group I-42d.", "At its size, the gap in r²SCAN is typically 20 to 40% too narrow, by our tests, and can be under half the real one."]}, "run_times": {"this_property": ["r²SCAN+SOC single point with band energies, 2 runs (4 atoms, 294 k-points): 7 s (bands at 56 k-points) and 8 s (bands at 75 k-points) on 4 vCPUs (AMD EPYC).", "r²SCAN+SOC single point with band energies (4 atoms, 294 k-points, bands at 181 k-points): 5 s on 16 vCPUs (AMD EPYC).", "BoltzTraP2, band interpolation and Boltzmann transport (4 atoms, 8 bands, 272 irreducible k-points): 9 s on 4 vCPUs (AMD EPYC).", "BoltzTraP2, band interpolation and search for valleys (4 atoms, 8 bands, 272 irreducible k-points): 6 s on 4 vCPUs (AMD EPYC).", "Together these used 3.3 vCPU-minutes."]}}